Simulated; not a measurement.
{"formula": "Mg8CoSn2", "space_group": "C2/m", "property": "electric field gradients and quadrupole couplings", "method": {"name": "r²SCAN", "program": "dft", "known_error": "In our tests on 74 crystals, none a known magnet or with a U, 83 quadrupole couplings lay typically 10% from the measured ones, but small ones can be far off, and in four salts with nearly degenerate d orbitals Fe's Mössbauer splittings were mostly 1.6 to 3 times too large."}, "notes": ["The gradients are for atoms at rest. Vzz is the tensor's principal value of largest size. A coupling is the size of eQVzz/h, for the isotope's tabulated quadrupole moment Q (Stone, IAEA, INDC(NDS)-0833, 2021). A site's number counts its element's sites in the structure's order.", "Spin–orbit coupling is left out, which can move the gradients at and beside Sn. In our tests it moved some heavy elements' by next to nothing, and Bi's in Bi₂Se₃ by over half.", "The gradients are those of the magnetic state, whose order, uneven filling of the orbitals or slight distortion can give a site a gradient or an asymmetry that the structure's symmetry forbids. Where it makes a site's atoms differ, the largest is given. An NQR line leaves out the hyperfine field of that order, which would split it.", "The remaining notes are on the crystal's structure and ground state.", "r²SCAN puts the magnetic metals Cr, Fe and Co too low in energy beside many of their compounds, so one that has been made can seem unstable, most of all where that element is among its competing phases.", "r²SCAN can give a metal moments that are too large, or that the real one lacks, and can choose the wrong order."], "caution": "Some of these results are doubtful; see the notes after them.", "structure": {"cell": {"a": 15.946, "b": 4.78, "c": 6.797, "beta": 114.95}, "sites": [["Mg", "4i", 0.1281, 0, 0.388], ["Mg", "4i", 0.1343, 0, 0.8844], ["Mg", "4i", 0.3203, 0, 0.8117], ["Mg", "4i", 0.4976, 0, 0.2236], ["Co", "2a", 0, 0, 0], ["Sn", "4i", 0.3199, 0, 0.3206]], "relaxed_in": "r²SCAN", "starting_structure": "a calculated one from the Alexandria database"}, "values": {"sites": {"Mg1": {"Vzz_1e21_V_per_m2": 1.46, "asymmetry": 0.92, "isotope": "25Mg", "quadrupole_coupling_size_MHz": 7.05, "highest_NQR_line_MHz": 1.89}, "Mg2": {"Vzz_1e21_V_per_m2": -1.3, "asymmetry": 0.85, "isotope": "25Mg", "quadrupole_coupling_size_MHz": 6.24, "highest_NQR_line_MHz": 1.69}, "Mg3": {"Vzz_1e21_V_per_m2": 0.87, "asymmetry": 0.34, "isotope": "25Mg", "quadrupole_coupling_size_MHz": 4.21, "highest_NQR_line_MHz": 1.23}, "Mg4": {"Vzz_1e21_V_per_m2": -1.31, "asymmetry": 0.23, "isotope": "25Mg", "quadrupole_coupling_size_MHz": 6.32, "highest_NQR_line_MHz": 1.88}, "Co": {"Vzz_1e21_V_per_m2": 2.02, "asymmetry": 0.82, "Vzz_axis": "at 85° to its shortest bond (to Mg)", "isotope": "59Co", "quadrupole_coupling_size_MHz": 20.5, "highest_NQR_line_MHz": 4.07}, "Sn": {"Vzz_1e21_V_per_m2": -2.38, "asymmetry": 0.34}}}, "ground_state": {"method": "r²SCAN", "program": "dft", "energy_above_hull_meV_per_atom": 113, "magnetic_order": "antiferromagnetic"}, "notes_on_the_results": {"notes": ["At Co, a coarser mesh of k-points changes the gradient by 5%.", "By Löwdin's projections, Co's d orbitals hold 8.09 electrons, and dxy + dx²−y² − (dxz + dyz)/2 − dz² is +0.05, with z along the axis of Vzz. These counts move charge from anions to cations, so they compare only between sites with like neighbours, and to about 0.03 electron. A positive imbalance makes Vzz more positive, but uneven p orbitals, which aren't counted, often outweigh it.", "At Mg1, Mg2, Mg3, Mg4 and Sn, a coarser mesh of k-points may change the gradient by up to a quarter, or by 0.04 × 10²¹ V/m² where it is small.", "Where the asymmetry is near 1, Vzz's sign and axis say little."]}, "run_times": {"this_property": ["r²SCAN single point with electric field gradients, 2 runs (22 atoms, spin-polarised): 2.9 min (216 k-points) and 7.1 min (480 k-points) on 16 vCPUs (AMD EPYC).", "r²SCAN single point (22 atoms, 216 k-points, spin-polarised): 3.0 min on 16 vCPUs (AMD EPYC).", "Together these used 3.5 vCPU-hours."]}}